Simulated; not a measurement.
{"formula": "Ti2InC", "space_group": "P6_3/mmc", "property": "the elastic constants, and the bulk, shear and Young's moduli, in a hybrid", "method": {"name": "small strains in a hybrid, starting from the crystal as relaxed in HSEsol", "program": "dft", "run_in": "HSEsol", "as_run": ["The DFT code strained the relaxed crystal in HSEsol. Its stresses are corrected for a coarse k-mesh by runs of r²SCAN. r²SCAN has next to no gap there, so that correction is rough."], "in_general": "The crystal is strained slightly along each independent direction, in the hybrid that relaxed it and its own magnetic order. Each cell's atoms are relaxed on a coarse k-mesh, and r²SCAN's change of stress on a fine one corrects for that, except in a magnetic or correlated insulator, or where a strain nearly closes r²SCAN's gap. The moduli are Hill's means at 0 K. The DFT code relaxes the crystal and each strained cell's atoms, and gives the stresses. Our own scripts combine them and fit the constants.", "caveats": ["Those differ slightly, which adds to the error of any difference between the runs, and can by itself fail a check."]}, "caution": "Some of these results are doubtful; see the notes after them.", "values": {"bulk_modulus_in_GPa": 152, "shear_modulus_in_GPa": 119, "Young's_modulus_in_GPa": 282}, "structure": {"cell": {"a": 3.092, "c": 14.002}, "sites": [["Ti", "4f", "1/3", "2/3", 0.5783], ["In", "2c", "1/3", "2/3", 0.25], ["C", "2a", 0, 0, 0]], "relaxed_in": "HSEsol", "starting_structure": "a calculated one from the Materials Project"}, "notes_on_the_results": {"notes": ["The DFT code strained the relaxed crystal in HSEsol. Its stresses are corrected for a coarse k-mesh by runs of r²SCAN. r²SCAN has next to no gap there, so that correction is rough.", "Elastic constants in GPa (atoms relaxed under strains of about 2%, x along a and y in the plane of a and b): C₁₁ = 340, C₁₂ = 77.8, C₁₃ = 62.0, C₃₃ = 293, C₄₄ = 104.", "A polycrystal, by Hill's mean: bulk modulus 152 GPa, shear modulus 119 GPa, Young's modulus 282 GPa, Poisson's ratio 0.19.", "With 162 k-points on the coarse mesh in place of 128, the bulk and shear moduli are 152 and 119 GPa, and single strains' stiffnesses move by up to 1%.", "Held at the hybrid's lattice and not its own, and with its atoms relaxed, r²SCAN gives a bulk modulus of 162 GPa and a shear modulus of 116 GPa."], "on_the_method": {"caveats": ["With 162 k-points on the coarse mesh in place of 128, the bulk and shear moduli are 152 and 119 GPa, and single strains' stiffnesses move by up to 1%."]}}, "run_times": {"this_calculation": ["r²SCAN relaxation in a fixed cell for the elastic constants, 5 runs (8 atoms, 2,420 k-points): from 10 s (3 steps) to 2.2 min (5 steps) on 16 vCPUs, summing to 3.9 min.", "HSEsol relaxation in a fixed cell for the elastic constants, 4 runs (8 atoms, 128 k-points, 4 steps): 76 s to 1.9 min each on 16 vCPUs, summing to 6.2 min.", "r²SCAN single point for the elastic constants, 8 runs (8 atoms): from 5 s (128 k-points) to 7 s (162 k-points) on 4 vCPUs, summing to 47 s.", "r²SCAN single point for the elastic constants, 2 runs (8 atoms, 2,420 k-points): 12 to 20 s each on 4 vCPUs.", "r²SCAN single point for the elastic constants, 2 runs (8 atoms, 2,420 k-points): 12 to 15 s each on 16 vCPUs (AMD EPYC).", "HSEsol single point for the elastic constants, 4 runs (8 atoms, 162 k-points): 26 to 63 s each on 16 vCPUs, summing to 2.7 min.", "Together these used 3.6 vCPU-hours."]}}